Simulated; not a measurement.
{"formula": "Cs2Sc2Sb2S", "space_group": "I4/mmm", "property": "Mössbauer parameters", "of": {"nucleus": "121Sb"}, "method": {"name": "r²SCAN+rVV10", "program": "dft", "known_error": "In our tests its isomer shifts missed 16 measured ones by 0.5 mm/s on average, and its quadrupole couplings missed 83 measured ones of various elements, three of them Sb's, by 10% in the median."}, "notes": ["The parameters are for atoms at rest. Velocities are for the γ ray of 37.13 keV. The coupling is eQVzz, for the ground level's tabulated quadrupole moment Q of −543 mb (Stone, IAEA, INDC(NDS)-0833, 2021).", "The isomer shift is against InSb, from the density at the nucleus by a straight line that is fitted to the measured shifts of 16 sites. In our tests that line put InSb itself at +0.47 mm/s, and not at zero. How well it ranks similar crystals hasn't been tested.", "Spin–orbit coupling is left out, which can move the gradients at and beside Sb. In our tests it moved some heavy elements' by next to nothing, and Bi's in Bi₂Se₃ by over half."], "caution": "Some of these results are doubtful; see the notes after them.", "values": {"sites": {"Sb": {"isomer_shift_mm_per_s": 0.87, "quadrupole_coupling_mm_per_s": 1.69, "Vzz_1e21_V_per_m2": -3.86, "asymmetry": 0, "Vzz_axis": "along c"}}}, "structure": {"cell": {"a": 4.943, "c": 19.164}, "sites": [["Cs", "4e", 0, 0, 0.1828], ["Sc", "4c", 0, 0.5, 0], ["Sb", "4e", 0, 0, 0.4011], ["S", "2a", 0, 0, 0]], "relaxed_in": "r²SCAN+rVV10", "starting_structure": "a calculated one from the Alexandria database"}, "ground_state": {"method": "r²SCAN+rVV10", "program": "dft", "energy_above_hull_meV_per_atom": 0, "magnetic_order": "none"}, "notes_on_the_results": {"notes": ["At Sb, a coarser mesh of k-points changes the quadrupole coupling by 0.16 mm/s.", "By Löwdin's projections, Sb's valence shell holds 1.63 s and 3.99 p electrons, of which the p orbital along the axis of Vzz holds 1.35 electrons, and the two across it 1.32 each on average. These counts move charge from anions to cations, so they compare only between sites with like neighbours, and to about 0.03 electron. In our tests an imbalance of under 0.2 electron followed the gradient poorly. In a few test crystals an s electron was worth about −19 mm/s of shift, and a p electron +1.", "The remaining notes are on the crystal's structure and ground state.", "The crystal's strongest bonds, judged by their lengths, formed layers before its relaxation, and now form a three-dimensional network."]}, "run_times": {"this_property": ["r²SCAN+rVV10 single point with electric field gradients, 2 runs (7 atoms): 8 s (800 k-points) and 15 s (1,728 k-points) on 16 vCPUs (AMD EPYC).", "r²SCAN+rVV10 single point (7 atoms, 392 k-points): 27 s on 4 vCPUs (Intel Xeon).", "Together these used 7.9 vCPU-minutes."]}}